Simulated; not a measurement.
{"formula": "Pd2TiSn", "space_group": "Fm-3m", "property": "vacancy", "of": {"defect": "Ti vacancy", "charge": 0}, "method": {"name": "r²SCAN supercell, relaxed in a fixed cell", "program": "dft", "known_error": "In 25 pure metals the vacancy's energy was 0.3 eV from the measured one on average and up to 1.1 eV off; no alloy or metallic compound was checked, and of magnetic compounds only two oxides, whose O vacancies were 0.3 and 0.9 eV too high."}, "notes": ["It is in a supercell of 64 atoms that repeats every 11.1 Å.", "In the compound the chemical potential of Ti is at most its element's, and wherever it is lower, the vacancy costs less by as much.", "The values leave out spin–orbit coupling."], "caution": "Some of these results are doubtful; see the notes after them.", "structure": {"cell": {"a": 6.418}, "sites": [["Pd", "8c", 0.25, 0.25, 0.25], ["Ti", "4a", 0, 0, 0], ["Sn", "4b", 0.5, 0.5, 0.5]], "relaxed_in": "r²SCAN", "starting_structure": "a calculated one from the Materials Cloud three-dimensional crystals database, as copied in the data set Massive Atomic Diversity"}, "values": {"formation_energy_with_its_atom_put_in_its_element_eV": 1.05, "the_same_with_no_atom_moved_eV": 1.47, "element_as": "ω-Ti (space group P6/mmm, lower in r²SCAN than its usual form)", "change_of_net_moment_muB": 0.0}, "ground_state": {"method": "r²SCAN", "program": "dft", "energy_above_hull_meV_per_atom": 25, "magnetic_order": "none"}, "notes_on_the_results": {"notes": ["Another defect let the crystal relax to a form that is 5 meV per atom lower, so the crystal may be unstable, though in a metal so small a gain may come from the sampling of k-points.", "Relaxing moves the nearest atoms: 8 Pd by 0.16 Å outwards; 6 Sn by 0.16 Å inwards.", "A learned potential (PET-OMat) gave DFT its first guess. It finds the crystal itself ready to distort, which may be its own error, so it didn't look for other minima, and one may be lower."]}, "run_times": {"this_property": ["The learned potential PET-OMat, relaxations of a supercell with a vacancy (63 atoms, 1 defect position): 23 s on 16 vCPUs (AMD EPYC).", "r²SCAN relaxation in a fixed cell, 2 runs (3×3×3 k-mesh, 4 steps): 15 s (63 atoms) and 24 s (64 atoms) on 16 vCPUs (Intel Xeon).", "r²SCAN single point, 4 runs (63 atoms): from 10 s (3×3×3 k-mesh) to 60 s (6×6×6 k-mesh) on 16 vCPUs (Intel Xeon), summing to 2.2 min.", "r²SCAN single point, 2 runs (4 atoms): 5 s (3,456 k-points) and 5 s (432 k-points) on 4 vCPUs.", "Together these used 53 vCPU-minutes.", "Its runs, timed or not, include those on the perfect crystal, but not any shared ones behind its element's energy."]}}